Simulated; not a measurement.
{"formula": "RhIrPd", "space_group": "Pmmn", "property": "optical response and colour of a metal", "method": {"name": "r²SCAN", "program": "dft", "known_error": "In our tests on 21 metals, its reflectance near 633 nm missed the measured one by 4 percentage points in the median, but by 19 to 28 in copper, TiN and AuAl₂, and in an earlier test by 38 in VN."}, "notes": ["The spectrum is that of independent particles, without local fields or spin–orbit coupling. The free electrons' damping isn't calculated, but taken as 0.1 eV. The transitions between bands are smeared by 0.1 eV, and their lifetimes, which would smooth peaks and dips, are left out.", "A reflectance is a flat surface's at normal incidence, and the colour is that of its mirror reflection in daylight. They and ε are means over polarisations. The film is free-standing and has that mean ε, and the sunlight is AM1.5G. The sphere is far smaller than the wavelength, and a value for a range is a mean over photon energy.", "The lowest plasmon is taken as the first energy at which ε₁ rises through zero with an ε₂ under 2, or under 5 if that zero is sharp."], "structure": {"origin_choice": 2, "cell": {"a": 2.718, "b": 3.84, "c": 8.191}, "sites": [["Rh", "2a", 0.25, 0.25, 0.2433], ["Ir", "2a", 0.25, 0.25, 0.9198], ["Pd", "2a", 0.25, 0.25, 0.5857]], "relaxed_in": "r²SCAN", "starting_structure": "a calculated one from the Alexandria database"}, "values": {"unscreened_plasma_energy_of_free_electrons_eV": 6.62, "least_unscreened_plasma_energy_over_polarisations_eV": 5.85, "polarisation_of_plasmon_and_onset": "along a", "lowest_plasmon_eV": null, "interband_onset_eV": null, "reflectance_percent": {"450 nm": 76, "550 nm": 80, "633 nm": 81, "650 nm": 81}, "permittivity_at_633_nm": {"ε1": -33, "ε2": 31}, "interband_ε2": {"0.5 eV": 217, "0.75 eV": 154, "1 eV": 86, "1.25 eV": 53, "1.5 eV": 42, "2 eV": 29, "3 eV": 13, "5 eV": 4.4}, "plasmonic_quality_−ε1/ε2_at_633_nm": 1.1, "colour_CIELAB": {"L*": 92, "a*": -1, "b*": 3, "C*": 3}, "sunlight_absorbed_by_an_opaque_piece_percent": 18, "daylight_through_a_10_nm_film_percent": 12, "width_of_hyperbolic_range_eV": 0.0, "absorption_of_a_small_sphere_in_water_um2_per_um3": {"400 to 700 nm": 7.5, "700 to 1350 nm": 1.5}, "mean_interband_ε2_from_800_to_2500_nm": 100}, "ground_state": {"method": "r²SCAN", "program": "dft", "energy_above_hull_meV_per_atom": 52, "magnetic_order": "none"}, "notes_on_the_results": {"notes": ["The free electrons' plasma energy is 6.62 eV (7.3 along a, 5.8 along b and 6.7 along c). The plasmon is given for light polarised along a, where the crystal conducts best. That polarisation's ε₁ first rises through zero at 8.53 eV, but with an ε₂ of 2.1 that is too damped to count as a plasmon. With such a loss a zero counts only if its width is under a fifth of its energy, and this one's width is 3.97 eV. That polarisation has no plasmon up to 24 eV.", "For light polarised along a, the ε₂ of the transitions between bands is already over 1 at 0.3 eV, the lowest energy that is looked at, so no onset is given.", "The absorption of a small sphere of it in water has no strong, clear peak between 0.5 and 5 eV, but rises to 97 μm² per μm³ by 5 eV. The sphere's plasmon needs ε₁ near −3.5 and a small ε₂."]}, "run_times": {"this_property": ["r²SCAN single point with independent-particle optics (6 atoms, 672 k-points, 336-point k-mesh for the optics, 113 bands, k·p interpolation between the k-points): 3.2 min on 4 vCPUs (Intel Xeon)."]}}